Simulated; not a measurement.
{"formula": "Nb2O5", "space_group": "C2/m", "property": "phonon-limited carrier mobility", "of": {"carriers": "electrons"}, "method": {"name": "Iterated Boltzmann equation with all phonons and electron–phonon matrix elements in PBEsol at the structure given, dipoles and quadrupoles included, on bands that our own script fitted to HSE06's, without spin–orbit coupling", "program": "ABINIT 10.8.3, and our DFT code for HSE06's bands", "known_error": "It leaves out defects and polarons, and in our tests on oxides of early transition metals, for KTaO₃'s and anatase's electrons, it gave five and eight times the measured mobilities. Those tests didn't give the force constants the widened gap's screening."}, "notes": ["The conductivity mass is the harmonic mean over three axes.", "In an oxide whose conduction band is made of d states, as this one's may be, the electrons drag a distortion of the lattice along. This calculation leaves that out, and gave two such oxides five and eight times their measured mobilities.", "Values without an axis are means over directions.", "The remaining notes are on the crystal's structure and ground state.", "The gap in r²SCAN is typically 20 to 30% too narrow, by our tests."], "caution": "Some of these results are doubtful; see the notes after them.", "structure": {"cell": {"a": 12.895, "b": 3.824, "c": 3.983, "beta": 90.7}, "sites": [["Nb", "4i", 0.1464, 0, 0.0665], ["O", "2a", 0, 0, 0], ["O", "4i", 0.1488, 0, 0.5121], ["O", "4i", 0.3152, 0, 0.996]], "relaxed_in": "r²SCAN", "starting_structure": "a calculated one from the Materials Project"}, "values": {"drift_mobility_300K_cm2_per_V_s": 110, "principal_drift_mobility_300K_cm2_per_V_s": [50, 130, 160], "weighted_mobility_300K_cm2_per_V_s": 78, "diffusion_coefficient_300K_cm2_per_s": 2.8, "momentum_relaxation_time_300K_fs": 44, "acoustic_branches_share_of_resistance_to_nearest_5_percent": null, "conductivity_mass_300K_in_electron_masses": 0.69, "principal_conductivity_mass_300K_in_electron_masses": [0.51, 0.52, 2.1], "density_of_states_mass_of_all_valleys_300K_in_electron_masses": 0.79, "effective_density_of_states_300K_1e19_per_cm3": 1.7, "modelled_seebeck_coefficient_at_1e18_per_cm3_300K_microvolt_per_K": -410, "modelled_highest_power_factor_300K_microwatt_per_cm_K2": 8.8, "electronic_permittivity": 4.4, "static_permittivity": 20.7, "highest_phonon_energy_meV": 125}, "ground_state": {"method": "r²SCAN", "program": "our DFT code", "energy_above_hull_meV_per_atom": 8, "magnetic_order": "none"}, "notes_on_the_results": {"notes": ["Along at least one direction, the mobility isn't converged.", "The power factor isn't converged with the carriers' mesh of wavevectors.", "The electrons lie in one valley at the zone-boundary point k = (1, 0, 0) in the cell's reciprocal vectors. The band's next minimum is 0.38 eV further from the gap, in one or more valleys near k = (0.64, 0.36, 0) in the cell's reciprocal vectors. The valleys' places and number are PBEsol's.", "The permittivities are PBEsol's, with its gap widened by 1.46 eV, as much as HSE06 widens it between PBEsol's edges. 1/ε∞ − 1/ε₀, together with the polar phonons' energy, sets how strongly those of long wavelength scatter. At shorter wavelengths the scattering keeps more of PBEsol's own screening.", "The long-range part of PBEsol's force constants is given the same widened gap's screening, by our own script. That is approximate, since its reach in wavevector (0.25 Å⁻¹) is our own choice. It stiffens the polar phonons further from Γ than their fields are strengthened, which can leave the mobility a little too high.", "The Seebeck coefficient and the power factor are from a model with these carriers alone, in which the conductivity is a power of the energy, fitted to the Boltzmann equation's solution. The power factor is the highest within the doping that the model covers, at about 2 × 10¹⁹ per cm³. The model leaves out scattering by dopants, screening by their carriers, and phonon drag. In our tests on 19 samples of seven crystals, within the doping that it covers, it gave 0.3 to 1.4 times the measured Seebeck coefficients, and typically 0.8 times. It gave 1.2 to 6 times four measured power factors. Whether a crystal with so wide a gap can be doped that far isn't calculated. With a third as many wavevectors the power factor is 77% higher, so it isn't converged and is probably too high.", "With a third as many wavevectors for the carriers, the mobility is 7% higher. That is for the mean. The coarser mesh gives principal values of 63, 140 and 160, so the mobility isn't converged in at least one direction. That coarser mesh, or one like it, gave the acoustic phonons' share, which may be far off, so the share isn't among the values.", "So large a static permittivity rests on soft harmonic phonons, in a functional that didn't relax the structure, and may be far off. Seven such crystals got 0.5 to 4.7 times their measured values, and typically 1.2 times.", "The remaining notes are on the crystal's structure and ground state.", "The crystal lies 8 meV per atom above another structure of this formula, a measured one (COD 1528678) in space group C2/c."]}, "run_times": {"this_property": ["ABINIT, PBEsol search for band valleys with its ground state (7 atoms): 9.6 min on 32 vCPUs (Intel Xeon).", "ABINIT, PBEsol DFPT electron–phonon coupling with its ground state and iterative Boltzmann mobilities (7 atoms, 4×4×4 q-mesh, k-meshes up to 30×30×32 near the band edge): 4.9 h on 60 vCPUs (Intel Xeon)."]}}